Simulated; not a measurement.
{"formula": "Fe3Ge", "space_group": "Fm-3m", "property": "phonon-limited electrical resistivity", "method": {"name": "Harmonic phonons and their coupling to each spin's electrons by linear response in PBEsol, without spin–orbit coupling, and then the Boltzmann equation with the spins held in the ground state's order, whose result our own script scales to the converged plasma energies", "program": "dft", "known_error": "It leaves out magnons and disorder of the spins, and in our tests it gave 0.24 to 0.79 times the measured resistivities of seven magnets that are ordered at 300 K, and Fe's current a polarisation of 21%, against 77% measured in a film (arXiv:2412.20531)."}, "notes": ["The mesh of phonons stands for a supercell 12 Å wide.", "The current is shared between the spins by Ziman's formula, as if only phonons scattered, and no collision flipped a spin.", "Magnons and disorder of the spins are left out. They add to the resistivity and mix the two spins' currents, the more so the nearer the ordering temperature is, which isn't calculated here.", "A magnet's phonons are interpolated plainly, with no correction from the mesh for the Fermi surface, which can put λ a fifth or more off.", "These numbers are for spins that are held in order, which can itself make directions differ. If the real crystal orders only below 300 K, or not at all, then at 300 K its current isn't polarised, and any disordered moments may scatter more than the phonons do.", "It's in PBEsol since we don't run r²SCAN's linear response on magnets.", "The remaining notes are on the crystal's structure and ground state.", "A real form can lie above another if it is made at high pressure or temperature. DFT can also misrank two forms, as r²SCAN puts rutile above anatase, and hcp Co above bcc.", "r²SCAN puts the magnetic metals Cr, Fe and Co too low in energy beside many of their compounds, so one that has been made can seem unstable, most of all where that element is among its competing phases.", "r²SCAN can give a metal moments that are too large, or that the real one lacks, and can choose the wrong order."], "caution": "Some of these results are doubtful; see the notes after them.", "values": {"resistivity_300K_microohm_cm": 11, "current_weighted_mean_free_path_300K_nm": 15, "currents_spin_polarisation_towards_the_majority_percent": 60, "carriers_by_spin": {"majority": {"plasma_energy_eV": 3.3, "states_at_fermi_level_per_eV_per_atom": 0.18, "electron_phonon_coupling_lambda": 0.13, "transport_electron_phonon_coupling": 0.13}, "minority": {"plasma_energy_eV": 2.6, "states_at_fermi_level_per_eV_per_atom": 0.45, "electron_phonon_coupling_lambda": 0.34, "transport_electron_phonon_coupling": 0.33}}}, "structure": {"cell": {"a": 5.753}, "sites": [["Fe", "4a", 0, 0, 0], ["Fe", "8c", 0.25, 0.25, 0.25], ["Ge", "4b", 0.5, 0.5, 0.5]], "relaxed_in": "r²SCAN", "starting_structure": "a calculated one from the Materials Project"}, "ground_state": {"method": "r²SCAN", "program": "dft", "energy_above_hull_meV_per_atom": 65, "magnetic_order": "ferromagnetic"}, "notes_on_the_results": {"notes": ["The values aren't for the structure given, but for the one to which it relaxes again in PBEsol, where its volume is 6.2% smaller. The moments within its atoms' spheres are 31% below the ground state's, and its net moment is 5.11 μB per formula unit, against the ground state's 7.18.", "Any mean free path isn't scaled to the converged plasma energies, and its convergence wasn't checked. With an eighth of the points on the mesh for the Fermi surface, the resistivity differs by 3%. For any spin that carries much of the current, the full mesh's density of states is within 3% of the converged one. The phonons' own mesh wasn't refined. The phonons were calculated directly at none of the wavevectors that would double the primitive cell, so an instability there could be missed.", "The remaining notes are on the crystal's structure and ground state.", "The crystal lies 65 meV per atom above another structure of this formula, one from the Materials Project in space group Pm-3m."]}, "run_times": {"this_property": ["PBEsol single point (4 atoms, 6×6×6 k-mesh, spin-polarised): 4 s on 4 vCPUs (AMD EPYC).", "PBEsol relaxation, 2 runs (4 atoms, spin-polarised): 7 s (9×9×9 k-mesh, 6 steps) and 23 s (17×17×17 k-mesh, 4 steps) on 4 vCPUs (AMD EPYC).", "PBEsol DFPT electron–phonon coupling with its ground state and Boltzmann resistivity (4 atoms, 9×9×9 k-mesh, 3×3×3 q-mesh, 24×24×24 fine k- and q-mesh, spin-polarised): 7.2 min on 16 vCPUs (AMD EPYC).", "Together these used 2.0 vCPU-hours."]}}